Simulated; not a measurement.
{"formula": "TiNb2Bi", "space_group": "Cmcm", "property": "orbital make-up of the electronic states", "method": {"name": "r²SCAN, with Löwdin's projections of the states", "program": "our DFT code", "known_error": "In our tests on 61 crystals, our DFT code and VASP agreed within 0.05 eV on a centre and 1 point on a share nine times in ten, but another choice of orbitals often changes a share by 10 to 60% of itself, and typically moves a centre by 0.1 eV, or by 0.3 for an early metal's d and 0.7 for a metal's p."}, "notes": ["Our DFT code projects the states on free atoms' orbitals, made orthogonal by Löwdin's method, and our own script averages over energy, so counts and shares are approximate.", "A shell's centre is the mean energy of the middle 80% of its filled states, over all its element's atoms, and its marks are the means around their 10% and 90% points. Its count includes its share of the bonds, so a formally empty shell has one too.", "Energies are from the Fermi level, and states are counted down to −17 eV. A shell may have gaps between its marks, so its centre is a mean and needn't be a level. Weight in a distant band can pull a mark far out, and the centre too.", "Densities of states are of both spins, and are converged to about 5%, except beside narrow peaks and in dips. Those at the Fermi level are averaged over about 0.1 eV, so beside a steep edge they take in its tail.", "The rest of the states lies in shells that aren't named, such as most elements' outer s, or in no orbital, as between the atoms. Most metals' empty p shells aren't projected on, so their neighbours' counts and shares take in part of that weight.", "These states are calculated without spin–orbit coupling, which would split Bi 6p."], "caution": "The crystal's structure or ground state is in some doubt; see the notes after the results.", "structure": {"cell": {"a": 3.604, "b": 19.33, "c": 4.608}, "sites": [["Ti", "4c", 0, 0.1749, 0.25], ["Nb", "4c", 0, 0.563, 0.25], ["Nb", "4c", 0, 0.9479, 0.25], ["Bi", "4c", 0, 0.3267, 0.25]], "relaxed_in": "r²SCAN", "starting_structure": "a calculated one from the Alexandria database"}, "values": {"filled_shells": {"Ti 3d": {"electrons_per_atom": 2.9, "centre_eV": -1.46, "lower_mark_eV": -4.0, "upper_mark_eV": -0.2}, "Nb 4d": {"electrons_per_atom": 4.3, "centre_eV": -1.82, "lower_mark_eV": -3.7, "upper_mark_eV": -0.5}, "Bi 6s": {"electrons_per_atom": 1.6, "centre_eV": -11.79, "lower_mark_eV": -12.5, "upper_mark_eV": -8.7}, "Bi 6p": {"electrons_per_atom": 3.7, "centre_eV": -3.55, "lower_mark_eV": -5.3, "upper_mark_eV": -1.4}}, "states_at_the_fermi_level_per_eV_per_atom": 0.77, "mean_states_per_eV_per_atom_in_ranges_from_the_fermi_level": {"−1.5 to 0 eV": 1.06, "−0.3 to 0 eV": 0.77, "0 to 0.3 eV": 0.55, "0 to 1.5 eV": 0.81}, "shares_at_the_fermi_level_percent": {"Ti 3d": 42, "Nb 4d": 42, "Bi 6p": 5, "Bi 6s": 1, "the rest": 11}, "states_at_the_fermi_level_per_eV_per_atom_of_its_element": {"Ti 3d": 1.29, "Nb 4d": 0.64, "Bi 6s": 0.016, "Bi 6p": 0.17}}, "ground_state": {"method": "r²SCAN", "program": "our DFT code", "energy_above_hull_meV_per_atom": 19, "magnetic_order": "antiferromagnetic"}, "notes_on_the_results": {"notes": ["Within 1.5 eV of the Fermi level the density of states, per eV and atom and averaged over about 0.1 eV, is highest (1.34) at −1.05 eV. It stays above half of that from −1.68 to +0.08 eV, which reaches beyond those 1.5 eV. Within 1.5 eV of the Fermi level it is lowest (0.48) at +0.20 eV.", "The remaining notes are on the crystal's structure and ground state.", "Only some starts reach its moments, and DFT often gives such a metal moments that the real one lacks, so this one's may not be real.", "In its magnetic order, a distortion strains the crystal by up to 0.3% and shifts atoms by up to 0.03 Å, which is averaged out in the structure that is given."]}, "run_times": {"this_property": ["Our DFT code, r²SCAN single point with density of states (16 atoms, 160 k-points, 980-point k-mesh for the density of states, spin-polarised): 2.0 min on 16 vCPUs (AMD EPYC)."]}}